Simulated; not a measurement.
{"formula": "NpBrCl4", "space_group": "P-1", "property": "relaxed structure and formation energy", "method": {"name": "r²SCAN+rVV10", "program": "dft", "known_error": "On compounds of Pa to Cm in our tests, with or without rVV10, it missed over 50 measured formation enthalpies by 0.07 to 0.08 eV per atom and 147 volumes by 2.2% on average."}, "notes": ["A learned potential took the relaxation's first steps, and DFT finished it. No distortion of lower symmetry was looked for, except any that an order of spins or orbitals brings, so the crystal may be unstable against one.", "The values with spin–orbit coupling rest on a further run, with no atom moved and the spins started along c. All the others leave it out. With Pa to Cm we haven't tested the coupling's effect on the formation energy against measurement, and it can differ much between functionals and between programs.", "The hull is built from a list of measured and predicted phases of these elements, in the same method. Most of those were relaxed by a learned potential and then loosely by DFT, which in a few left the potential's cell as it was.", "In our tests the cohesive energies of Th to Cm missed by up to 1 eV per atom.", "The cohesive energy is relative to free atoms, and not to free molecules.", "A label such as Cl1 counts that element's sites, in the structure's order.", "The formation energy is relative to α-Np, solid Br₂ and Cl₂ molecules.", "Our list of phases has no other structure of this formula, so none was compared.", "A partly filled 5f shell has several states in r²SCAN, and a calculation can end in one that is up to 0.1 eV per atom above the lowest, with another gap and another ranking of the magnetic orders.", "The moments on neptunium are the spins alone, without the orbital moment, which opposes the spin and is usually as large or larger. The real moments on neptunium, and their order, may be quite different, or they may vanish.", "Neptunium has no stable isotope, so this crystal is radioactive.", "With spin–orbit coupling a gap in r²SCAN+rVV10 is usually too narrow, so it needn't be nearer the real one than the gap without.", "r²SCAN+rVV10 can choose the wrong magnetic order, or give one to a crystal that really has none."], "caution": "Some of these results are doubtful; see the notes after them.", "structure": {"cell": {"a": 6.262, "b": 7, "c": 9.78, "alpha": 107.85, "beta": 91.36, "gamma": 115.43}, "sites": [["Np", "2i", 0.1123, 0.2204, 0.2128], ["Br", "2i", 0.0869, 0.8127, 0.5579], ["Cl", "2i", 0.111, 0.5925, 0.8475], ["Cl", "2i", 0.2558, 0.183, 0.9542], ["Cl", "2i", 0.3185, 0.0107, 0.2572], ["Cl", "2i", 0.4693, 0.5897, 0.3307]], "relaxed_in": "r²SCAN+rVV10", "before_relaxation": {"source": "a guess, made by putting other elements into another crystal's structure, and relaxing or resizing it with learned potentials", "space_group": "P-1", "cell": {"a": 6.836, "b": 7.539, "c": 10.489, "alpha": 107.76, "beta": 90.94, "gamma": 116.42}, "sites": [["Np", "2i", 0.1071, 0.2042, 0.2041], ["Br", "2i", 0.0722, 0.8276, 0.5798], ["Cl", "2i", 0.0988, 0.621, 0.8453], ["Cl", "2i", 0.2316, 0.1723, 0.9587], ["Cl", "2i", 0.3042, 0.0154, 0.2418], ["Cl", "2i", 0.4401, 0.5487, 0.3142]]}}, "values": {"formation_energy_eV_per_atom": -1.717, "energy_above_hull_meV_per_atom": 105, "cohesive_energy_eV_per_atom": 3.66, "band_gap_eV": 0.79, "gap_is_direct": false, "least_direct_gap_eV": 0.81, "density_g_per_cm3": 4.2, "volume_Å3_per_atom": 30.21, "magnetic_order": "ferromagnetic", "kind_of_order_is_decided_in_this_method": false, "net_moment_μB_per_formula_unit": 2.0, "formation_energy_with_spin_orbit_eV_per_atom": -1.734, "band_gap_with_spin_orbit_eV": 0.68, "dimensions_of_bonding": 0, "is_polar": false, "nearest_neighbours_Å": {"Np–Cl": 2.45, "Np–Br": 2.62}, "neighbours": {"Np": "5 Cl at 2.45 to 2.71 Å and 1 Br at 2.62 Å [NpCl₅Br octahedron, uneven bonds, angles 80 to 99°]", "Br": "1 Np at 2.62 Å", "Cl1": "1 Np at 2.46 Å", "Cl2": "2 Np at 2.68 and 2.71 Å (100° apart)", "Cl3": "1 Np at 2.45 Å", "Cl4": "1 Np at 2.47 Å"}, "lowest_mixture_of_other_formulas": [{"formula": "NpCl4", "space_group": "I4_1/a", "share_of_atoms": 0.833, "formation_energy_eV_per_atom": -2.186, "structure_is_by_analogy": true}, {"formula": "Br2", "share_of_atoms": 0.167}], "energy_above_that_mixture_meV_per_atom": 105}, "notes_on_the_results": {"notes": ["Through its 1 Br and 5 Cl, Np shares an edge with 1 Np.", "The strongest bonds, judged by their lengths, form separate Np₂Br₂Cl₈ groups, and the shortest contact between those is Br–Cl at 3.61 Å.", "The NpCl₄ in the mixture lies 5 meV per atom below a measured form, which is in space group I4_1/amd (COD 4031207).", "The magnetic order is undecided, since the lowest states are too close to rank with confidence.", "The band gap is indirect, from the zone-boundary point k = (0.5, 0, 0) to Γ. Both edges of the gap belong to the majority spin. The least direct gap within one spin lies at a point near k = (0, 0.22, 0.17). r²SCAN puts the filled 5f levels of neptunium too high and the empty ones too low, so the real gap may be much wider than r²SCAN's, as it was by 1.5 to 2 eV in our tests of three dioxides. Here k is in the reciprocal axes of the conventional cell."]}, "run_times": {"relaxation_and_ground_state": ["The learned potential PET-OMat, first guess at the structure, which DFT may not use (12 atoms): 7 s on 4 vCPUs (AMD EPYC).", "r²SCAN+rVV10 single point, 32 runs: from 21 s (12 atoms, 60 k-points, spin-polarised, light settings) to 7.9 min (48 atoms, 15 k-points, spin-polarised, light settings) on 16 vCPUs (Intel Xeon), summing to 55 min.", "r²SCAN+rVV10 single point (24 atoms, 60 k-points, spin-polarised): 4.7 min on 32 vCPUs (Intel Xeon).", "r²SCAN+rVV10 relaxation, 8 runs (spin-polarised): from 3.2 min (12 atoms, 120 k-points, 2 steps) to 21 min (12 atoms, 48 k-points, 17 steps) on 16 vCPUs (Intel Xeon), summing to 88 min.", "r²SCAN+rVV10 relaxation (24 atoms, 60 k-points, spin-polarised, 7 steps): 28 min on 32 vCPUs (Intel Xeon).", "r²SCAN+rVV10 single point with band energies, 3 runs (12 atoms, spin-polarised): from 77 s (48 k-points, bands at 19 k-points) to 5.1 min (144 k-points, bands at 203 k-points) on 16 vCPUs (Intel Xeon), summing to 9.7 min.", "r²SCAN+rVV10+SOC single point with band energies, 2 runs (12 atoms, 48 k-points): 4.3 min (bands at 19 k-points) and 29 min (with a search for the band edges over many further k-points) on 16 vCPUs (Intel Xeon).", "Together these used 67 vCPU-hours."]}}